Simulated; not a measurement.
{"formula": "Bi2WO6", "space_group": "Pca2_1", "property": "cell", "units": {"volume": "Å³ per atom", "a": "Å", "b": "Å", "c": "Å"}, "notes": ["The measured volume is a single paper's, mostly at room temperature, and other papers' can differ from it by 1 or 2%.", "A calculated cell leaves out zero-point and thermal expansion, unless its method names them.", "The starting structure is a measured one from the Crystallography Open Database, with 36 atoms in the primitive cell.", "The ground states with a U are in PBE+U (U = 6.2 eV on W).", "A method without structure_from relaxed the crystal itself. Its time sums all of its runs on this crystal, with any search of magnetic orders. A method with structure_from starts from that ground state, whose runs its time leaves out, and so does one with relaxed_again_from, which then relaxes the crystal by its own method. Runs on elements and free atoms, which many crystals share, are mostly left out too. Machines differ, so like runs' times can differ severalfold. K-points are counted before symmetry."], "calculated": {"the local density approximation": [{"method": "LDA", "program": "our DFT code", "values": {"volume": 13.04, "a": 5.371, "b": 16.312, "c": 5.358}, "vCPU_hours": 0.74, "longest_run": "Our DFT code, LDA single point (36 atoms, 18 k-points, spin-polarised): 1.7 min on 4 vCPUs (AMD EPYC)"}], "GGAs": [{"method": "AM05", "program": "VASP 6.6.1", "values": {"volume": 13.99, "a": 5.486, "b": 16.656, "c": 5.513}}, {"method": "BLYP", "program": "our DFT code", "values": {"volume": 15.58}, "vCPU_hours": 0.79, "longest_run": "Our DFT code, BLYP relaxation (36 atoms, 18 k-points, 12 steps): 78 s on 16 vCPUs (Intel Xeon)"}, {"method": "PBE", "program": "VASP 6.6.1", "values": {"volume": 14.63}}, {"method": "PBE", "program": "our DFT code", "values": {"volume": 14.63}, "vCPU_hours": 0.7, "longest_run": "Our DFT code, PBE relaxation (36 atoms, 12 k-points, 9 steps): 63 s on 4 vCPUs (AMD EPYC)"}, {"method": "PBEsol", "program": "our DFT code", "values": {"volume": 13.64, "a": 5.451, "b": 16.515, "c": 5.455}, "vCPU_hours": 0.76, "longest_run": "Our DFT code, PBEsol single point (36 atoms, 18 k-points, spin-polarised): 1.7 min on 4 vCPUs (AMD EPYC)"}, {"method": "PBEsol", "program": "VASP 6.6.1", "values": {"volume": 13.7, "a": 5.459, "b": 16.534, "c": 5.464}}, {"method": "revPBE", "program": "our DFT code", "values": {"volume": 15.32}, "vCPU_hours": 0.65, "longest_run": "Our DFT code, revPBE relaxation (36 atoms, 12 k-points, 9 steps): 63 s on 4 vCPUs (AMD EPYC)"}, {"method": "RPBE", "program": "our DFT code", "values": {"volume": 15.65}, "vCPU_hours": 0.74, "longest_run": "Our DFT code, RPBE relaxation (36 atoms, 12 k-points, 10 steps): 62 s on 4 vCPUs (AMD EPYC)"}], "GGAs with dispersion forces": [{"method": "BEEF-vdW", "program": "VASP 6.6.1", "values": {"volume": 14.9}}, {"method": "optB86b-vdW", "program": "VASP 6.6.1", "values": {"volume": 13.67, "a": 5.462, "b": 16.521, "c": 5.453}}, {"method": "optB88-vdW", "program": "VASP 6.6.1", "values": {"volume": 13.93, "a": 5.495, "b": 16.618, "c": 5.492}}, {"method": "PBE+D3", "program": "our DFT code", "values": {"volume": 13.88, "a": 5.493, "b": 16.566, "c": 5.493}, "vCPU_hours": 0.77, "longest_run": "Our DFT code, PBE+D3 single point with band energies (36 atoms, 18 k-points, bands at 47 k-points): 70 s on 16 vCPUs (AMD EPYC)"}, {"method": "rev-vdW-DF2", "program": "VASP 6.6.1", "values": {"volume": 13.79, "a": 5.475, "b": 16.571, "c": 5.471}}, {"method": "revPBE+D3", "program": "our DFT code", "values": {"volume": 13.75, "a": 5.484, "b": 16.494, "c": 5.474}, "vCPU_hours": 0.78, "longest_run": "Our DFT code, revPBE+D3 single point (36 atoms, 18 k-points, spin-polarised): 1.7 min on 4 vCPUs (AMD EPYC)"}, {"method": "rVV10", "program": "VASP 6.6.1", "values": {"volume": 14.24, "a": 5.538, "b": 16.717, "c": 5.537}}, {"method": "vdW-DF-cx", "program": "VASP 6.6.1", "values": {"volume": 13.44, "a": 5.433, "b": 16.433, "c": 5.419}}, {"method": "vdW-DF2", "program": "VASP 6.6.1", "values": {"volume": 15.41, "a": 5.689, "b": 17.013, "c": 5.732}, "notes_on_the_results": {"notes": ["Its relaxed structure has space group Aea2, to within 0.1 Å."]}}, {"method": "vdW-DF3-opt2", "program": "VASP 6.6.1", "values": {"volume": 13.68, "a": 5.462, "b": 16.538, "c": 5.454}}], "meta-GGAs": [{"method": "LAK", "program": "VASP 6.6.1", "values": {"volume": 14.57, "a": 5.582, "b": 16.723, "c": 5.62}}, {"method": "MS2", "program": "VASP 6.6.1", "values": {"volume": 13.71, "a": 5.462, "b": 16.514, "c": 5.471}}, {"method": "revTPSS", "program": "VASP 6.6.1", "values": {"volume": 13.61, "a": 5.459, "b": 16.457, "c": 5.454}}, {"method": "r²SCAN", "program": "our DFT code", "values": {"volume": 13.87, "a": 5.48, "b": 16.569, "c": 5.5}, "vCPU_hours": 0.66, "longest_run": "Our DFT code, r²SCAN single point (36 atoms, 18 k-points, spin-polarised): 61 s on 4 vCPUs (AMD EPYC)"}, {"method": "r²SCAN", "program": "VASP 6.6.1", "values": {"volume": 13.88, "a": 5.481, "b": 16.582, "c": 5.497}}, {"method": "r²SCAN", "program": "ABINIT 10.8.3", "values": {"volume": 13.93, "a": 5.486, "b": 16.587, "c": 5.509}}, {"method": "r²SCAN+D3", "program": "our DFT code", "values": {"volume": 13.54, "a": 5.441, "b": 16.446, "c": 5.446}, "vCPU_hours": 0.77, "longest_run": "Our DFT code, r²SCAN+D3 single point (36 atoms, 18 k-points, spin-polarised): 52 s on 4 vCPUs (AMD EPYC)"}, {"method": "r²SCAN+D4", "program": "our DFT code", "values": {"volume": 13.58, "a": 5.447, "b": 16.458, "c": 5.454}, "vCPU_hours": 0.91, "longest_run": "Our DFT code, r²SCAN+D4 single point (36 atoms, 18 k-points, spin-polarised): 1.9 min on 4 vCPUs (AMD EPYC)"}, {"method": "r²SCAN+rVV10", "program": "our DFT code", "values": {"volume": 13.42, "a": 5.429, "b": 16.399, "c": 5.428}, "vCPU_hours": 0.96, "longest_run": "Our DFT code, r²SCAN+rVV10 single point (36 atoms, 18 k-points, spin-polarised): 40 s on 16 vCPUs (Intel Xeon)"}, {"method": "SCAN", "program": "VASP 6.6.1", "values": {"volume": 13.74, "a": 5.475, "b": 16.476, "c": 5.485}}], "functionals with a Hubbard U": [{"method": "PBE+U", "program": "our DFT code", "values": {"volume": 14.6}, "vCPU_hours": 1.2, "longest_run": "Our DFT code, PBE+U relaxation (36 atoms, 18 k-points, 10 steps): 74 s on 16 vCPUs (Intel Xeon)"}], "hybrid functionals": [{"method": "B3LYP", "program": "our DFT code", "values": {"volume": 14.92}, "vCPU_hours": 1.8, "longest_run": "Our DFT code, B3LYP relaxation (36 atoms, 12 k-points, 9 steps): 3.7 min on 16 vCPUs (AMD EPYC)"}, {"method": "HSE06", "program": "our DFT code", "values": {"volume": 14.12}, "vCPU_hours": 1.8, "longest_run": "Our DFT code, HSE06 relaxation (36 atoms, 12 k-points, 10 steps): 2.7 min on 16 vCPUs (AMD EPYC)"}, {"method": "HSE06", "program": "VASP 6.6.1", "values": {"volume": 14.1}}, {"method": "HSE06+D3", "program": "our DFT code", "values": {"volume": 13.26, "a": 5.401, "b": 16.346, "c": 5.406}, "vCPU_hours": 2.5, "longest_run": "Our DFT code, HSE06+D3 relaxation (36 atoms, 12 k-points, 8 steps): 2.9 min on 16 vCPUs (AMD EPYC)"}, {"method": "HSEsol", "program": "our DFT code", "values": {"volume": 13.46, "a": 5.416, "b": 16.453, "c": 5.44}, "vCPU_hours": 4.1, "longest_run": "Our DFT code, HSEsol relaxation (36 atoms, 12 k-points, 8 steps): 11 min on 16 vCPUs (AMD EPYC)"}, {"method": "PBE0", "program": "our DFT code", "values": {"volume": 14.1}, "vCPU_hours": 2.0, "longest_run": "Our DFT code, PBE0 relaxation (36 atoms, 12 k-points, 10 steps): 4.5 min on 16 vCPUs (AMD EPYC)"}, {"method": "r²SCAN0", "program": "our DFT code", "values": {"volume": 13.71, "a": 5.453, "b": 16.49, "c": 5.489}, "vCPU_hours": 2.2, "longest_run": "Our DFT code, r²SCAN0 relaxation (36 atoms, 12 k-points, 9 steps): 2.7 min on 16 vCPUs (AMD EPYC)"}, {"method": "r²SCANh", "program": "our DFT code", "values": {"volume": 13.81, "a": 5.469, "b": 16.544, "c": 5.495}, "vCPU_hours": 1.7, "H100_GPU_hours": 0.001, "longest_run": "Our DFT code, r²SCANh relaxation (36 atoms, 12 k-points, 7 steps): 2.8 min on 16 vCPUs (Intel Xeon)"}]}, "without_a_value": [{"methods": ["r²SCAN-L in VASP"], "why": "Our set-up doesn't run it."}, {"methods": ["OFR2 in VASP"], "why": "Our set-up doesn't run it."}], "notes_on_the_results": {"notes_on_several_methods": [{"methods": ["BLYP", "PBE", "revPBE", "RPBE", "BEEF-vdW", "PBE+U", "B3LYP", "HSE06", "PBE0"], "note": "Its relaxed structure has space group Aea2."}]}}